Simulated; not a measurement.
{"title": "Co-reactant's ligand exchange, on α-cristobalite SiO₂(101) with 4.9 single silanols per nm²: first SiH₃(NiPr₂) binds at O–H and loses NiPr₂ as HNiPr₂; and in this step Me₂NNH₂ replaces the grafted group's H with NHNMe₂, releasing H₂", "sort": "co-reactant's ligand exchange", "process": "Steps of this sort occur in a co-reactant's half-cycle of atomic layer deposition. These molecules and this surface are one of many combinations that were calculated for comparison, and need not be a working process.", "equation": "O–SiH₃* + Me₂NNH₂ → O–SiH₂(NHNMe₂)* + H₂", "notation": "A star marks what is bound to the surface. The atoms before a grafted atom count the surface's hydrogens that its ligands have taken, and it may be bonded to more. NiPr₂ is diisopropylamido.", "surface": "α-cristobalite SiO₂(101) with 4.9 single silanols per nm², carrying the product of O–H* + SiH₃(NiPr₂) → O–SiH₃* + HNiPr₂. Its Si atom is bonded to one O of the face's own", "molecules": ["SiH₃(NiPr₂), (diisopropylamino)silane (DIPAS)", "Me₂NNH₂, 1,1-dimethylhydrazine", "H₂, hydrogen"], "series": [{"series": "on α-cristobalite SiO₂(101) with 4.9 single silanols per nm²: first SiH₃(NiPr₂) binds at O–H and loses NiPr₂ as HNiPr₂; and in this step HY replaces the grafted group's H with Y, releasing H₂", "what_changes": "the molecule HY", "here": "Me₂NNH₂"}], "method": {"slab": "The slab was cut from the bulk crystal, with two sheets of tetrahedra. Its lowest layers are held at the bulk's places, and their cut bonds are capped with H. Its top was annealed with the learned potential PET-MAD-S 1.6, and r²SCAN+rVV10 then chose among several forms. The cell has r²SCAN+rVV10's own lattice constants. For this record DFT relaxed all but the 40 held atoms of the slab's 115 (Si₃₃H₁₈O₆₄), in a periodic cell of 12.86 by 12.86 Å at 99° (1.63 nm²) that is 27.5 Å high. Any DFT that went into making the slab beforehand, as for its lattice constants, was done in our DFT code, another plane-wave PAW code.", "dft": "Plane-wave PAW DFT in VASP 6.6.1, with a cutoff of 500 eV, the Γ point alone, Gaussian smearing of 0.01 eV and a dipole correction. Each gas is one molecule in a box, at the same cutoff. The PAW datasets are VASP's C_GW_new, H_GW, N_GW_new, O_GW_new and Si, whose projectors are applied in real space on slabs. Structures were converged on r²SCAN+rVV10's own forces, to 0.03 eV/Å unless a doubt says otherwise, by our optimiser, in which a learned potential only chooses the next point. Each energy is then a single point from a fresh start, with its total moment held at a whole number. Where a closed shell on a slab had orbitals that polarise easily, or a narrow gap, a start with opposed moments was tried too, and a triplet if that won, if the gap was narrow or, in r²SCAN+rVV10, if one atom had filled and empty levels close together. A molecule with a small gap was tried at other total moments. Other methods began from r²SCAN+rVV10's moments, and on a slab kept an open shell's total. The lowest state is given, and that search can miss a lower one. The values in HSE06-D3(BJ), rev-vdW-DF2 and RPBE are such single points on r²SCAN+rVV10's structures, and not those methods' own minima or saddles. RPBE has no dispersion term, so can put a state that dispersion binds, as it does a large adsorbed molecule, far too high. Short launches in RPBE start each run, seed its spins, and print the charges of r²SCAN+rVV10's orbitals, which they then hold still. Their energies and forces, of which VASP can warn, aren't used.", "search": "Paths were searched with the potential PET-MAD (PET-MAD-S 1.6, learned from r²SCAN without spin), with D3(BJ) added. From 8 choices of reacting atoms it relaxed 217 poses with the bonds half made, tried to climb from 32 of them to saddles, and drove the bonds from 20 other starts, and found 51 paths, repeats included. The choices were of these sorts: at the grafted Si, with the molecule's hydrogen going straight to the H; at the grafted Si, with the molecule's proton passed on by an OH bonded to one Si. A second learned potential made 192 further searches for saddles and relaxed 200 poses of the adsorbed gas. The path that is given began as the second potential's proposal. 10 of the lowest paths were then tried in DFT. The record gives one that runs downhill from the gas if there is one, and otherwise the lowest, preferring those without side reactions. Each saddle has a negative curvature in DFT, and was followed down on both sides. A lower path, or another reaction altogether, may exist. Any barrier between the gas and the path's start wasn't searched for in DFT.", "clusters": "A value “on a cluster” is the slab's in HSE06-D3(BJ), plus the named method's less HSE06-D3(BJ)'s on C2H16N2O2Si2, which is cut from each structure around the reacting atoms, with H on its 4 cut bonds. A gas is its own cluster. Those runs are PySCF's, all-electron and scalar-relativistic (X2C), with density fitting and no counterpoise correction. The functionals are in x2c-TZVPPall with added diffuse functions, and the VV10 and rVV10 terms are evaluated on densities that were converged without them. CCSD(T) is on restricted Hartree–Fock orbitals in x2c-TZVPPall, with a frozen core, and without the empty natural orbitals that MP2 and HSE06 hardly fill. MP2 adds those orbitals and the step to x2c-QZVPPall with diffuse functions, without extrapolating. Whatever the cluster leaves out, such as most of a molecule's binding by dispersion, stays the hybrid's. As a test of the cut, the change from r²SCAN+rVV10 to HSE06-D3(BJ) in the barrier differs by 0.07 eV between cluster and slab, or 5% of that value. In six other cases, ωB97M-V's values on a cluster lay a mean 0.07 eV (6%) from its values on the whole slab in our DFT code, mostly binding more, and 0.19 eV (25%) for one adsorption.", "zero_point_terms": "They are harmonic, from the vibrations of 20 atoms at and around the reacting bonds, with all the others held. Each is for r²SCAN+rVV10's own states, and needn't suit a method whose value is between others. DFT's are from central differences of 0.03 Å, which soften the turning of an X–H, so that a free H₂'s or HF's reads up to about 200i cm⁻¹. "}, "known_errors": ["This sort of step missed our check against measurements. Against 4 measured apparent activation energies, of silanes with silica's OH and of water with Al–CH₃, with zero-point terms added, r²SCAN+rVV10 was off by 0.27 eV on average (31% of their mean size), and too low in 2. On the same structures the error was 0.26 eV (30%) in HSE06-D3(BJ), 0.28 eV (33%) in rev-vdW-DF2, 0.48 eV (56%) in RPBE. Of 5 differences over 0.3 eV between those cases, r²SCAN+rVV10 had the right sign in 3, and was off by 0.45 eV (55%) on average. One reference was measured in supercritical CO₂, and one is our slope through two measured rates. No barrier of a metal precursor, or on a nitride, was checked. As a rough test of energies, one molecule's ligand exchanges in r²SCAN+rVV10 released this share of a whole cycle's measured heat, which includes the film's condensation: 72% for Al₂O₃. These checks, and any counts of repeated searches, are from calculations in our DFT code, another code. On our DFT code's structures for 81 cases, VASP's barriers and energies differed from that code's by a mean 0.016 eV in r²SCAN+rVV10 (1.4% of their mean size), by 0.009 eV or less in HSE06-D3(BJ) and RPBE (under 1%), and by 0.031 eV in rev-vdW-DF2 (3%). In the 38 quickest of 64 cases that were repeated whole, r²SCAN+rVV10's values differed by a median 0.013 eV (1%). But three of those searches ended with another path or site, and had values up to fourfold, or 1.5 eV, apart.", "In 97 random steps of this kind, searched with one potential, a second search with twice the tries found a path more than 0.1 eV lower, or one with no barrier, in 16, where barriers averaged 0.9 eV. Three slower ones hadn't ended, and neither search can find a mechanism that wasn't among its routes.", "In our DFT code, a finer k-mesh moved barriers and reaction energies by under 0.01 eV on average (under 1%), and by 0.17 eV at most.", "Energies are electronic ones, extrapolated to no smearing, with no zero-point, thermal or entropy terms and no spin–orbit coupling. They hold for this slab and coverage, and the slab's size wasn't varied for this case."], "reacting_bonds": {"site_and_mechanism": "at the grafted Si, with the molecule's proton passed on by an OH bonded to one Si", "bonds_to_form": ["Si112–N119", "H126–O105", "H102–H114"], "bonds_to_break": ["N119–H126", "O105–H102", "Si112–H114"]}, "outcome": "One saddle was found on the path.", "values": [{"quantity": "barrier", "definition": "The energy of the saddle less that of the adsorbed complex. The path itself starts 0.10 eV above the latter, and no barrier between those two was calculated.", "eV": {"r²SCAN+rVV10": 1.42, "CCSD(T) on a cluster": 1.71, "HSE06-D3(BJ)": 1.49, "rev-vdW-DF2": 1.41, "RPBE": 1.39, "ωB97M-V on a cluster": 1.66}, "agreement": "The slab's 3 methods with dispersion span 0.08 eV, or 6% of r²SCAN+rVV10's value.", "zero_point_term_to_add_eV": {"r²SCAN+rVV10": -0.08}}, {"quantity": "saddle's energy from the gas", "definition": "The energy of the saddle less that of the reactants apart. It's negative where the saddle lies below the gas's level.", "eV": {"r²SCAN+rVV10": 0.46, "CCSD(T) on a cluster": 0.77, "HSE06-D3(BJ)": 0.55, "rev-vdW-DF2": 0.5, "RPBE": 1.21, "ωB97M-V on a cluster": 0.73}, "agreement": "The slab's 3 methods with dispersion agree on the sign, and span 0.09 eV, or 20% of r²SCAN+rVV10's value. RPBE, without dispersion, has the same sign as r²SCAN+rVV10.", "zero_point_term_to_add_eV": {"r²SCAN+rVV10": 0.0}}, {"quantity": "reverse barrier", "definition": "The energy of the saddle less that of the path's end.", "eV": {"r²SCAN+rVV10": 1.43, "CCSD(T) on a cluster": 1.72, "HSE06-D3(BJ)": 1.47, "rev-vdW-DF2": 1.43, "RPBE": 1.64, "ωB97M-V on a cluster": 1.66}, "agreement": "The slab's 3 methods with dispersion span 0.04 eV, or 3% of r²SCAN+rVV10's value.", "zero_point_term_to_add_eV": {"r²SCAN+rVV10": 0.12}}, {"quantity": "adsorption energy", "definition": "The energy of the adsorbed complex less that of the reactants apart. It's negative where the gas binds, before it reacts. Only places near the reacting sites were searched.", "eV": {"r²SCAN+rVV10": -0.95, "CCSD(T) on a cluster": -0.95, "HSE06-D3(BJ)": -0.93, "rev-vdW-DF2": -0.91, "RPBE": -0.18, "ωB97M-V on a cluster": -0.93}, "agreement": "The slab's 3 methods with dispersion agree on the sign, and span 0.04 eV, or 4% of r²SCAN+rVV10's value. RPBE, without dispersion, has the same sign as r²SCAN+rVV10.", "zero_point_term_to_add_eV": {"r²SCAN+rVV10": 0.07}}, {"quantity": "reaction energy", "definition": "The energy of the products apart less that of the reactants apart. It's negative where the step releases energy. The surface after was relaxed from this path's end, and may not be in its lowest form.", "eV": {"r²SCAN+rVV10": -0.86, "CCSD(T) on a cluster": -0.84, "HSE06-D3(BJ)": -0.79, "rev-vdW-DF2": -0.82, "RPBE": -0.43, "ωB97M-V on a cluster": -0.82}, "agreement": "The slab's 3 methods with dispersion agree on the sign, and span 0.07 eV, or 8% of r²SCAN+rVV10's value. RPBE, without dispersion, has the same sign as r²SCAN+rVV10.", "zero_point_term_to_add_eV": {"r²SCAN+rVV10": -0.17}}, {"quantity": "reaction energy to the lowest product found", "definition": "The same equation's energy, to the lowest product of a separate search over sites and conformers, which a learned potential proposed and DFT relaxed. No path to that product was calculated. This case's series take this value. Its route or site, before it relaxed: at the grafted Si, with the molecule's proton passed on by an OH bonded to one Si. In it O106 is bonded to H126 and Si82; Si112 is bonded to H115, H114, O98 and N119; N119 is bonded to H127, N117 and Si112; H126 is bonded to O106.", "eV": {"r²SCAN+rVV10": -1.21, "HSE06-D3(BJ)": -1.11, "rev-vdW-DF2": -1.18, "RPBE": -0.55}, "agreement": "The slab's 3 methods with dispersion agree on the sign, and span 0.10 eV, or 8% of r²SCAN+rVV10's value. RPBE, without dispersion, has the same sign as r²SCAN+rVV10."}, {"quantity": "reaction energy before anything leaves", "definition": "The energy of the path's end less that of the reactants apart.", "eV": {"r²SCAN+rVV10": -0.96, "CCSD(T) on a cluster": -0.95, "HSE06-D3(BJ)": -0.91, "rev-vdW-DF2": -0.93, "RPBE": -0.43, "ωB97M-V on a cluster": -0.93}, "agreement": "The slab's 3 methods with dispersion agree on the sign, and span 0.05 eV, or 5% of r²SCAN+rVV10's value. RPBE, without dispersion, has the same sign as r²SCAN+rVV10.", "zero_point_term_to_add_eV": {"r²SCAN+rVV10": -0.12}}, {"quantity": "desorption energy of what leaves", "definition": "The energy of the products apart less that of the path's end. It includes the surface's relaxation afterwards, and no barrier to it was searched for.", "eV": {"r²SCAN+rVV10": 0.1, "CCSD(T) on a cluster": 0.11, "HSE06-D3(BJ)": 0.12, "rev-vdW-DF2": 0.11, "RPBE": 0.0, "ωB97M-V on a cluster": 0.11}, "agreement": "The slab's 3 methods with dispersion agree on the sign, and span 0.02 eV.", "zero_point_term_to_add_eV": {"r²SCAN+rVV10": -0.05}}], "rate_constants": {"about": "log₁₀ of rates in s⁻¹ over one saddle at one site, by harmonic transition-state theory. Each takes its method's energies, and r²SCAN+rVV10's quantum vibrations of the atoms that the zero-point terms cover, with those under 50 cm⁻¹ raised to that. The spread is that of the methods with dispersion. It isn't the whole error, since tunnelling, other paths, anharmonic motion and the other atoms' entropy are left out. None is given where a barrier is too low for the theory, or from a molecule that the method binds by under 3kT. They haven't been checked against measurements, and aren't rates of growth or etching.", "tables": [{"of": "From the gas over the saddle. It's for a free site and an ideal gas at 1 Torr, and holds while adsorbed molecules mostly desorb again. None is given where they would mostly fill the site.", "rates": [{"celsius": 100, "log10_per_second": {"r²SCAN+rVV10": -6.9, "CCSD(T) on a cluster": -11.0, "HSE06-D3(BJ)": -8.1, "rev-vdW-DF2": -7.4, "RPBE": -17.0, "ωB97M-V on a cluster": -10.6}, "spread_in_decades": 4.1}, {"celsius": 200, "log10_per_second": {"r²SCAN+rVV10": -5.7, "CCSD(T) on a cluster": -8.9, "HSE06-D3(BJ)": -6.6, "rev-vdW-DF2": -6.0, "RPBE": -13.6, "ωB97M-V on a cluster": -8.5}, "spread_in_decades": 3.2}, {"celsius": 300, "log10_per_second": {"r²SCAN+rVV10": -4.8, "CCSD(T) on a cluster": -7.5, "HSE06-D3(BJ)": -5.6, "rev-vdW-DF2": -5.1, "RPBE": -11.4, "ωB97M-V on a cluster": -7.2}, "spread_in_decades": 2.7}, {"celsius": 400, "log10_per_second": {"r²SCAN+rVV10": -4.2, "CCSD(T) on a cluster": -6.5, "HSE06-D3(BJ)": -4.9, "rev-vdW-DF2": -4.5, "RPBE": -9.8, "ωB97M-V on a cluster": -6.2}, "spread_in_decades": 2.3}]}, {"of": "From the adsorbed complex over the saddle. The molecule can desorb instead, so this doesn't rank gases by how readily they react.", "rates": [{"celsius": 100, "log10_per_second": {"r²SCAN+rVV10": -6.4, "CCSD(T) on a cluster": -10.4, "HSE06-D3(BJ)": -7.3, "rev-vdW-DF2": -6.3, "RPBE": -6.0, "ωB97M-V on a cluster": -9.7}, "spread_in_decades": 4.1}, {"celsius": 200, "log10_per_second": {"r²SCAN+rVV10": -2.7, "CCSD(T) on a cluster": -5.8, "HSE06-D3(BJ)": -3.4, "rev-vdW-DF2": -2.6, "RPBE": null, "ωB97M-V on a cluster": -5.3}, "spread_in_decades": 3.2}, {"celsius": 300, "log10_per_second": {"r²SCAN+rVV10": -0.3, "CCSD(T) on a cluster": -2.9, "HSE06-D3(BJ)": -0.9, "rev-vdW-DF2": -0.2, "RPBE": null, "ωB97M-V on a cluster": -2.4}, "spread_in_decades": 2.7}, {"celsius": 400, "log10_per_second": {"r²SCAN+rVV10": 1.4, "CCSD(T) on a cluster": -0.8, "HSE06-D3(BJ)": 0.9, "rev-vdW-DF2": 1.5, "RPBE": null, "ωB97M-V on a cluster": -0.4}, "spread_in_decades": 2.3}]}]}, "notes": ["HSE06-D3(BJ)'s exact exchange is on VASP's coarser grid (PRECFOCK = Fast). "], "states": {"about": "All of these are r²SCAN+rVV10's, unless a key names another method. An atom's number is its place in the cell, and a bonded neighbour is any atom within about 1.3 times the sum of the covalent radii, which at a saddle can be a mere contact. Energies count from the surface before the step, with any arriving gas far away. An imaginary wavenumber is from DFT's curvature along a direction that the optimiser's model gave, so its size is roughly a lower limit. Stiff vibrations are the harmonic ones above 1300 cm⁻¹, of the atoms around the reacting bonds alone. A slab's gap and edges are those of the whole thin slab at its k-points, surface states and underside included, so they aren't the material's own. Where a molecule has no bound empty level, its LUMO is a state of its box. The dipole is the whole cell's, and is positive where its positive end is on top. Bader's charges are from VASP's smooth valence density, in basins that critic2 found, and in tests lay up to 0.23 e from those of our DFT code (about 6% of Si's, and 10% of H's). ", "in_order": [{"state": "the surface before the step", "is": "a minimum", "lengths_Å": {"H102–H114": 2.72, "O105–H102": 0.97, "Si112–H114": 1.48}, "stiff_vibrations_per_cm": [2196, 2234, 2247, 3758], "bonded_neighbours_Å": {"H102": "O105 0.97", "O105": "H102 0.97, Si81 1.62", "Si112": "H114 1.48, H115 1.48, H113 1.49, O98 1.63", "H114": "Si112 1.48"}, "bader_charges_e": {"H102": 0.7, "O105": -1.5, "Si112": 2.78, "H114": -0.64}, "gap_eV": {"r²SCAN+rVV10": 6.6, "HSE06-D3(BJ)": 7.51}, "band_edges_from_the_vacuum_eV": {"r²SCAN+rVV10": {"highest_filled": -8.12, "lowest_empty": -1.52}, "HSE06-D3(BJ)": {"highest_filled": -8.86, "lowest_empty": -1.35}}, "dipole_e_Å": 0.0}, {"state": "the arriving gas", "is": "a molecule of C₂H₈N₂", "lengths_Å": {"N119–H126": 1.03}, "bonded_neighbours_Å": {"N119": "H127 1.01, H126 1.03, N117 1.43", "H126": "N119 1.03"}, "bader_charges_e": {"N119": -0.8, "H126": 0.36}, "homo_lumo_gap_eV": {"r²SCAN+rVV10": 5.07, "HSE06-D3(BJ)": 5.54}}, {"state": "the adsorbed complex", "is": "a minimum off the path, the lowest that was found with the gas whole, which may lie at another site", "energy_eV": -0.95, "lengths_Å": {"N119–H126": 1.03, "N119–H109": 1.67, "H127–O105": 2.27}, "bonded_neighbours_Å": {"O105": "H102 0.97, Si81 1.63", "H109": "O106 1.02", "N119": "H127 1.02, H126 1.03, N117 1.44", "H126": "N119 1.03", "H127": "N119 1.02"}, "bader_charges_e": {"O105": -1.49, "H109": 0.69, "N119": -0.85, "H126": 0.39, "H127": 0.46, "sum over the atoms from the gas": 0.08}, "gap_eV": {"r²SCAN+rVV10": 4.35, "HSE06-D3(BJ)": 5.25}, "dipole_e_Å": 0.29}, {"state": "the path's start", "is": "a minimum", "energy_eV": -0.85, "lengths_Å": {"Si112–N119": 4.12, "H126–O105": 5.98, "H102–H114": 3.22, "N119–H126": 1.02, "O105–H102": 0.96, "Si112–H114": 1.48}}, {"state": "the saddle", "is": "a saddle", "energy_eV": 0.46, "lengths_Å": {"Si112–N119": 1.87, "H126–O105": 1.74, "H102–H114": 0.95, "N119–H126": 1.05, "O105–H102": 1.28, "Si112–H114": 1.88}, "angles_deg": {"H126–N119–Si112": 113, "H114–Si112–N119": 83, "N119–H126–O105": 155, "H102–O105–H126": 72, "O105–H102–H114": 172, "Si112–H114–H102": 120}, "imaginary_wavenumber_per_cm": 685, "bonded_neighbours_Å": {"H102": "H114 0.95", "O105": "Si81 1.59", "Si112": "H115 1.48, H113 1.50, H114 1.88, O98 1.63, N119 1.87", "H114": "H102 0.95, Si112 1.88", "N119": "H127 1.04, H126 1.05, N117 1.46, Si112 1.87", "H126": "N119 1.05"}, "bader_charges_e": {"H102": 0.4, "O105": -1.47, "Si112": 2.85, "H114": -0.47, "N119": -1.16, "H126": 0.54}, "gap_eV": {"r²SCAN+rVV10": 5.05, "HSE06-D3(BJ)": 5.71}, "dipole_e_Å": 0.51}, {"state": "the path's end", "is": "a minimum", "energy_eV": -0.96, "lengths_Å": {"Si112–N119": 1.74, "H126–O105": 1.0, "H102–H114": 0.75, "N119–H126": 1.74, "O105–H102": 3.71, "Si112–H114": 5.53}, "bonded_neighbours_Å": {"H102": "H114 0.75", "O105": "H126 1.00, Si81 1.61", "Si112": "H115 1.48, H113 1.48, O98 1.63, N119 1.74", "H114": "H102 0.75", "N119": "H127 1.02, N117 1.45, Si112 1.74", "H126": "O105 1.00"}, "bader_charges_e": {"H102": 0.03, "O105": -1.5, "Si112": 2.9, "H114": -0.03, "N119": -1.22, "H126": 0.65}, "gap_eV": {"r²SCAN+rVV10": 4.71, "HSE06-D3(BJ)": 5.53}, "dipole_e_Å": 0.4}, {"state": "the surface after the step", "is": "a minimum", "lengths_Å": {"Si112–N119": 1.74, "H126–O105": 1.0, "N119–H126": 1.75}, "bonded_neighbours_Å": {"O105": "H126 1.00, Si81 1.61", "Si112": "H115 1.48, H113 1.48, O98 1.63, N119 1.74", "N119": "H127 1.02, N117 1.45, Si112 1.74", "H126": "O105 1.00"}, "bader_charges_e": {"O105": -1.5, "Si112": 2.9, "N119": -1.23, "H126": 0.65}, "gap_eV": {"r²SCAN+rVV10": 4.61, "HSE06-D3(BJ)": 5.39}, "band_edges_from_the_vacuum_eV": {"r²SCAN+rVV10": {"highest_filled": -5.79, "lowest_empty": -1.18}, "HSE06-D3(BJ)": {"highest_filled": -6.53, "lowest_empty": -1.15}}, "dipole_e_Å": 0.39}, {"state": "the leaving gas", "is": "a molecule of H₂", "lengths_Å": {"H102–H114": 0.74}, "stiff_vibrations_per_cm": [4371], "bonded_neighbours_Å": {"H102": "H114 0.74", "H114": "H102 0.74"}, "bader_charges_e": {"H102": 0.03, "H114": -0.03}, "homo_lumo_gap_eV": {"r²SCAN+rVV10": 10.86, "HSE06-D3(BJ)": 11.46}}]}, "structures": {"about": "Positions in Å of the reacting groups and the atoms that hold them, with the vacuum along +z. The slab is periodic in its plane, so two bonded atoms may be printed a cell apart. The minima and saddles are r²SCAN+rVV10's.", "the path's start": "Si81 5.10 12.26 12.77; O98 1.33 11.19 13.88; H102 4.04 11.71 14.64; O105 4.89 11.53 14.21; Si112 0.39 11.46 15.20; H113 -0.51 12.61 14.97; H114 1.30 11.74 16.33; H115 -0.43 10.25 15.48; C116 -4.06 12.06 15.38; N117 -3.69 13.44 15.72; C118 -4.87 14.28 15.92; N119 -2.84 13.39 16.88; H120 -4.67 12.07 14.48; H121 -4.64 11.59 16.19; H122 -3.16 11.48 15.21; H123 -5.48 13.91 16.76; H124 -4.55 15.30 16.13; H125 -5.48 14.28 15.01; H126 -3.42 13.21 17.71; H127 -2.45 14.32 17.00", "the saddle": "Si81 5.11 12.24 12.83; O98 1.17 11.22 13.83; H102 3.88 10.88 14.58; O105 4.91 11.58 14.27; Si112 1.59 11.48 15.38; H113 0.46 12.36 15.79; H114 3.11 10.45 14.91; H115 1.59 10.45 16.44; C116 3.98 12.33 17.54; N117 3.03 13.26 16.93; C118 3.55 14.62 16.93; N119 2.85 12.85 15.54; H120 4.09 12.62 18.59; H121 4.97 12.36 17.05; H122 3.59 11.32 17.50; H123 4.52 14.71 16.41; H124 2.83 15.29 16.46; H125 3.68 14.93 17.97; H126 3.77 12.62 15.08; H127 2.41 13.65 15.05", "the path's end": "Si81 5.11 12.21 12.78; O98 1.23 11.20 13.84; H102 8.46 12.28 14.74; O105 4.90 11.41 14.16; Si112 1.63 11.20 15.42; H113 0.41 11.48 16.21; H114 9.02 11.94 15.11; H115 2.23 9.91 15.81; C116 4.44 12.55 17.38; N117 3.02 12.53 17.07; C118 2.33 13.70 17.58; N119 2.84 12.43 15.63; H120 4.56 12.59 18.46; H121 4.95 13.43 16.93; H122 4.91 11.65 17.00; H123 2.72 14.63 17.14; H124 1.27 13.63 17.35; H125 2.46 13.74 18.66; H126 4.21 11.79 14.78; H127 2.69 13.34 15.20"}, "run_times": ["search for the lowest product with the learned potential PET-MAD and D3(BJ), 2 runs (127 to 137 atoms): 663 to 790 s each on 16 vCPUs (AMD EPYC).", "first guesses at the step's saddles with the learned potential PET-MAD and D3(BJ), 2 runs (127 to 137 atoms): 559 to 560 s each on 16 vCPUs (AMD EPYC).", "relaxations with a learned potential, and not DFT, 3 runs (115 to 127 atoms): 38 to 86 s each on one shared H100.", "checks of the proposed structures with the learned potential PET-MAD and D3(BJ), 3 runs (127 to 137 atoms): 33 to 264 s each on 8 vCPUs (AMD EPYC, Intel Xeon).", "search for the step's paths with the learned potential PET-MAD and D3(BJ) (127 atoms): 3,891 s on 16 vCPUs (Intel Xeon).", "searches for saddles and their ends with a learned potential, and not DFT, 3 runs (127 atoms): 22 to 192 s each on one shared H100.", "single points of a molecule or a capped cluster in HSE06-D3(BJ), ωB97M-V, r²SCAN+rVV10, in a triple-zeta basis, in PySCF, 7 runs (2 to 24 atoms): 6 to 202 s each on 8 vCPUs (AMD EPYC, Intel Xeon).", "CCSD(T) of a molecule or a capped cluster in a triple-zeta basis, with MP2 in a quadruple-zeta one, in PySCF, 3 runs (2 to 12 atoms): 5 to 53 s each on 8 vCPUs (AMD EPYC).", "CCSD(T) of a molecule or a capped cluster in a triple-zeta basis, with MP2 in a quadruple-zeta one, in PySCF, 4 runs (22 to 24 atoms): 666 to 795 s each on 16 vCPUs (AMD EPYC, Intel Xeon)."]}